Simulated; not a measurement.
{"formula": "ZnGeN2", "space_group": "I-42d", "property": "orbital make-up of the electronic states", "method": {"name": "r²SCAN, with Löwdin's projections of the states", "program": "our DFT code", "known_error": "In our tests on 61 crystals, our DFT code and VASP agreed within 0.05 eV on a centre and 1 point on a share nine times in ten, but another choice of orbitals often changes a share by 10 to 60% of itself, and typically moves a centre by 0.1 eV, or by 0.3 for an early metal's d and 0.7 for a metal's p."}, "notes": ["Our DFT code projects the states on free atoms' orbitals, made orthogonal by Löwdin's method, and our own script averages over energy, so counts and shares are approximate.", "A shell's centre is the mean energy of the middle 80% of its filled states, over all its element's atoms, and its marks are the means around their 10% and 90% points. Its count includes its share of the bonds, so a formally empty shell has one too.", "What a shell has below the lowest energy that is counted, as in the 2s bands of N, O and F, is left out, so its count can be short.", "In our tests against measurement (in arXiv:1505.05245 and arXiv:2007.11150), r²SCAN put the d states of Zn and Cd 1.6 to 3.2 eV too high.", "Energies are from the valence-band top, and states are counted down to −12 eV, or −17 for Zn 3d and Ge 4s. A shell may have gaps between its marks, so its centre is a mean and needn't be a level. Weight in a distant band can pull a mark far out, and the centre too.", "The shares of the highest filled and the lowest empty state are means over any states that are degenerate with them. Those within 0.3 eV can differ, since a flatter band nearby can outweigh that state.", "The remaining notes are on the crystal's structure and ground state.", "The gap in r²SCAN is typically 20 to 30% too narrow, by our tests."], "caution": "Some of these results are doubtful; see the notes after them.", "values": {"filled_shells": {"Zn 3d": {"electrons_per_atom": 10.0, "centre_eV": -5.31, "lower_mark_eV": -6.2, "upper_mark_eV": -3.4}, "Ge 4s": {"electrons_per_atom": 0.9, "centre_eV": -10.4, "lower_mark_eV": -16.6, "upper_mark_eV": -5.3}, "Ge 4p": {"electrons_per_atom": 1.2, "centre_eV": -4.6, "lower_mark_eV": -7.2, "upper_mark_eV": -2.1}, "N 2p": {"electrons_per_atom": 4.5, "centre_eV": -3.23, "lower_mark_eV": -7.0, "upper_mark_eV": -0.7}}, "shares_within_0.3_eV_of_the_valence_band_top_percent": {"N 2p": 85, "Zn 3d": 11, "Ge 4p": 1, "the rest": 4}, "shares_within_0.3_eV_of_the_conduction_band_bottom_percent": {"Ge 4s": 19, "N 2p": 7, "the rest": 73}, "shares_of_the_highest_filled_state_percent": {"N 2p": 86, "Zn 3d": 11, "the rest": 3}, "shares_of_the_lowest_empty_state_percent": {"Ge 4s": 20, "N 2p": 1, "the rest": 79}}, "structure": {"cell": {"a": 4.552, "c": 8.742}, "sites": [["Zn", "4a", 0, 0, 0], ["Ge", "4b", 0, 0, 0.5], ["N", "8d", 0.2823, 0.25, 0.125]], "relaxed_in": "r²SCAN", "starting_structure": "a calculated one from the Alexandria database"}, "ground_state": {"method": "r²SCAN", "program": "our DFT code", "energy_above_hull_meV_per_atom": 6, "magnetic_order": "none"}, "notes_on_the_results": {"notes": ["The rest of the states lies in shells that aren't named, such as most elements' outer s, or in no orbital, as between the atoms. At the conduction-band bottom it is so large that the named shells are a poor description. Most metals' empty p shells aren't projected on, so their neighbours' counts and shares take in part of that weight.", "The remaining notes are on the crystal's structure and ground state.", "The crystal lies 6 meV per atom above another structure of this formula, a measured one (COD 1528213) in space group Pna2_1."]}, "run_times": {"this_property": ["Our DFT code, r²SCAN single point with density of states (8 atoms, 6×6×6 k-mesh, 14×14×14 k-mesh for the density of states): 9 s on 16 vCPUs (AMD EPYC)."]}}